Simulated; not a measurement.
{"formula": "Mg14HfZn", "space_group": "Amm2", "property": "plasma frequency and Fermi velocity", "method": {"name": "r²SCAN", "program": "The DFT code and BoltzTraP2 26.3.1", "known_error": "In our tests on 28 metals, its plasma frequencies missed the measured ones by 13% in the median and were mostly too high, most of all in the magnets Fe and FeSn, at 1.7 and 2.6 times the measured."}, "notes": ["BoltzTraP2 interpolated the bands from 1799 irreducible k-points. The sums over the Fermi surface are at 300 K, without spin–orbit coupling. The plasma frequency is Drude's, unscreened. All electrons are taken to have one mean free path λ, which isn't calculated. Correlations that make electrons heavier are left out."], "caution": "The crystal's structure or ground state is in some doubt; see the notes after the results.", "structure": {"cell": {"a": 10.072, "b": 6.206, "c": 11.086}, "sites": [["Mg", "2a", 0, 0, 0.0009], ["Mg", "2a", 0, 0, 0.5], ["Mg", "4c", 0.2493, 0, 0.6627], ["Mg", "4c", 0.2655, 0, 0.1576], ["Mg", "4d", 0, 0.2465, 0.2503], ["Mg", "4e", 0.5, 0.2441, 0.758], ["Mg", "8f", 0.2559, 0.2474, 0.4161], ["Hf", "2b", 0.5, 0, 0.5081], ["Zn", "2b", 0.5, 0, 0.9938]], "relaxed_in": "r²SCAN", "starting_structure": "a calculated one from the Alexandria database"}, "values": {"plasma_frequency_eV": 3.84, "rms_fermi_velocity_1e5_m_per_s": 5.38, "resistivity_times_mean_free_path_1e-16_ohm_m2": 20.1, "lowest_plasma_frequency_eV": 3.06, "highest_plasma_frequency_eV": 4.23, "resistivity_times_mean_free_path_along_best_axis_1e-16_ohm_m2": 17.1, "resistivity_times_mean_free_path_along_worst_axis_1e-16_ohm_m2": 27.2}, "ground_state": {"method": "r²SCAN", "program": "dft", "energy_above_hull_meV_per_atom": 66, "magnetic_order": "none"}, "notes_on_the_results": {"notes": ["The plasma frequency is 4.23 eV along c, 4.13 along b and 3.06 along a, with a root mean square of 3.84. On their own k-mesh, these sums have 0.42 states per eV and atom at the Fermi level.", "The resistivity times λ is 17.1 × 10⁻¹⁶ Ω m² along c, 18.6 along b and 27.2 along a, with a harmonic mean of 20.1.", "The remaining notes are on the crystal's structure and ground state.", "Learned potentials relaxed some other structures of this formula and put them higher, and DFT didn't calculate them, so one may still be lower."]}, "run_times": {"this_property": ["r²SCAN single point with band energies, 9 runs (16 atoms, 128 k-points): from 21 s (bands at 52 k-points) to 3.8 min (bands at 1,799 k-points) on 16 vCPUs, summing to 11 min.", "BoltzTraP2, band interpolation and Boltzmann transport, 5 runs (16 atoms, 9 bands): from 3 s (52 irreducible k-points) to 22 s (1,799 irreducible k-points) on 4 vCPUs (AMD EPYC), summing to 45 s.", "Together these used 3.1 vCPU-hours."]}}